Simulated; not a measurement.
{"formula": "CdZn7Se8", "space_group": "F-43m", "property": "point defect", "of": {"defect": "F on Se's site", "site": ["Se", "16e", 0.8692, 0.8692, 0.8692]}, "method": {"name": "HSE06 supercell at one k-point, with the atoms held where r²SCAN left them after a search in PBEsol, and corrected for its size", "program": "VASP 6.6.1, with our DFT code for the band gap and the permittivities, and pydefect 0.10.1 for the correction", "known_error": "Twenty donors' levels were 0.13 eV from measured ones on average, but the eight deeper than 0.1 eV were 0.3 off and the worst 1.2."}, "notes": ["Only the nearest neighbours are listed, so longer bonds may be left out.", "The remaining notes are on the crystal's structure and ground state.", "The gap in r²SCAN is typically 20 to 30% too narrow, by our tests."], "caution": "Some of these results are doubtful; see the notes after them.", "structure": {"cell": {"a": 11.452}, "sites": [["Cd", "4a", 0, 0, 0], ["Zn", "4b", 0.5, 0.5, 0.5], ["Zn", "24g", 0.0007, 0.25, 0.25], ["Se", "16e", 0.3749, 0.3749, 0.3749], ["Se", "16e", 0.8692, 0.8692, 0.8692]], "relaxed_in": "r²SCAN", "starting_structure": "an ordered model of a disordered alloy, made by putting other elements into a structure from the Materials Project or the Crystallography Open Database and relaxing it with the learned potential PET-OMat"}, "values": {"host_band_gap_eV": 2.21, "stable_charges": [1, -1], "transition_levels": [{"charges": "+1/-1", "above_valence_band_eV": 1.94, "below_conduction_band_eV": 0.28}]}, "ground_state": {"method": "r²SCAN", "program": "our DFT code", "energy_above_hull_meV_per_atom": 12, "magnetic_order": "none"}, "notes_on_the_results": {"notes": ["Charges from +1 to −1 were calculated, in a supercell of 64 atoms whose images lie 11.5 Å apart. There, at one mean-value k-point, away from Γ, VASP relaxed ten defect structures with PBEsol, and then, with r²SCAN, the best at each charge that the defect held. A relaxation stops, often at its first step in the second functional, once it is predicted to gain under 4 meV more in the first or 8 meV in the second, and that gain is counted. One that runs out of steps may have up to 50 meV left. The size correction (after Kumagai and Oba) uses a static permittivity of 9.6. Of two sites it is on the one that is lowest at a charge of +1, by 0.25 eV in PBEsol. Its other charges were started only there, and on another site its levels may differ.", "VASP then ran HSE06 on three of the defect's structures and on the perfect cell, with the atoms held. Those are the states that were stable in r²SCAN or might become so, and the hybrid hasn't tested any other charge. The valence-band top is the perfect cell's highest level, moved by r²SCAN's step from its k-point to the true top, and the gap of 2.2 eV is HSE06's by our DFT code.", "As the Fermi level rises through the gap, the defect's charge goes from +1 to −1. (+1/−1) lies 1.94 eV above the valence-band top and 0.28 eV below the conduction-band bottom. It takes more than one electron at once (negative U), and there the charge 0 lies 0.26 eV higher by a hydrogen-like estimate.", "Counting from the valence-band top, the study from r²SCAN's energies, in the same gap, has (+1/−1) at 1.78 eV.", "At a charge of +1, it has 1 Zn at 1.98 Å and 1 Cd at 2.25 Å, where Se had 3 Zn at 2.45 Å and 1 Cd at 2.60 Å, and lies 0.6 Å off the site. At a charge of −1, it has 2 Zn at 2.02 Å and 1 Cd at 2.57 Å, where Se had 3 Zn at 2.45 Å and 1 Cd at 2.60 Å, and lies 1.2 Å off the site, and one Cd atom has moved 1.0 Å towards the defect's site."]}, "run_times": {"this_property": ["Our DFT code, r²SCAN single point (16 atoms, 3×3×3 k-mesh): 6 s on 4 vCPUs (AMD EPYC).", "Our DFT code, HSE06 single point (16 atoms, 3×3×3 k-mesh): 28 s on 16 vCPUs (AMD EPYC).", "Our DFT code, r²SCAN single point with band energies (16 atoms, 4×4×4 k-mesh, bands at 4 k-points): 8 s on 4 vCPUs (AMD EPYC).", "Our DFT code, r²SCAN DFPT Γ-point phonons, permittivity and Born charges with their ground state (16 atoms, 4×4×4 k-mesh, 4×4×4 k-mesh for the density and further k-points of its own for the field's response): 78 s on 16 vCPUs (AMD EPYC).", "pydefect, finite-size charge corrections, 11 runs: 2 to 3 s each on 4 vCPUs, summing to 26 s.", "Its runs, timed or not, include those on the perfect crystal, and the semilocal search for the defect's structures."]}}